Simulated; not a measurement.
{"formula": "Sr2IrP", "space_group": "P2_1/m", "property": "Mössbauer parameters", "of": {"nucleus": "193Ir"}, "method": {"name": "r²SCAN+rVV10", "program": "dft", "known_error": "These runs use's own PAW data, which differ from the ground state's."}, "notes": ["Spin–orbit coupling is left out, which can move the gradients at and beside Ir. In our tests it moved some heavy elements' by next to nothing, and Bi's in Bi₂Se₃ by over half."], "values": {"sites": {"Ir": {"isomer_shift_mm_per_s": 1.05, "quadrupole_splitting_mm_per_s": -8.19, "Vzz_1e21_V_per_m2": -53.0, "asymmetry": 0.1, "Vzz_axis": "along b"}}}, "structure": {"cell": {"a": 5.525, "b": 4.403, "c": 8.64, "beta": 99.78}, "sites": [["Sr", "2e", 0.2149, 0.25, 0.4208], ["Sr", "2e", 0.7322, 0.25, 0.9291], ["Ir", "2e", 0.1996, 0.25, 0.7653], ["P", "2e", 0.6906, 0.25, 0.2695]], "relaxed_in": "r²SCAN+rVV10", "starting_structure": "a calculated one from the Alexandria database"}, "ground_state": {"method": "r²SCAN+rVV10", "program": "dft", "energy_above_hull_meV_per_atom": 112, "magnetic_order": "none"}, "notes_on_the_results": {"notes": ["The parameters are for atoms at rest. Velocities are for the γ ray of 73 keV. The splitting has the sign of eQVzz, for the ground level's tabulated quadrupole moment Q of +751 mb (Stone, IAEA, INDC(NDS)-0833, 2021).", "By Löwdin's projections in the DFT code, Ir's d orbitals hold 8.23 electrons, and dxy + dx²−y² − (dxz + dyz)/2 − dz² is +0.31, with z along the axis of Vzz. These counts move charge from anions to cations, so they compare only between sites with like neighbours, and to about 0.03 electron. A positive imbalance makes Vzz more positive, but uneven p orbitals, which aren't counted, often outweigh it.", "The isomer shift is against Ir metal, from the density at the nucleus by a straight line that is fitted to the measured shifts of 7 sites. So few sites make the known error itself unsure, and five of them are complex ions, which we calculated in salts of our own choice."]}, "run_times": {"this_property": ["r²SCAN+rVV10 single point with electric field gradients (8 atoms, 1,980 k-points): 32 s on 16 vCPUs (Intel Xeon).", "r²SCAN+rVV10 single point with electric field gradients on a coarser k-mesh as a check (8 atoms, 936 k-points): 41 s on 4 vCPUs (Intel Xeon).", "r²SCAN+rVV10 single point (8 atoms, 432 k-points): 15 s on 16 vCPUs (Intel Xeon).", "Together these used 15 vCPU-minutes."]}}